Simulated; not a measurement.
{"formula": "BaIrSb2", "space_group": "R-3m", "property": "Mössbauer parameters", "of": {"nucleus": "193Ir"}, "method": {"name": "r²SCAN+rVV10", "program": "dft", "known_error": "These runs use's own PAW data, which differ from the ground state's."}, "notes": ["Spin–orbit coupling is left out, which can move the gradients at and beside Ir and Sb. In our tests it moved some heavy elements' by next to nothing, and Bi's in Bi₂Se₃ by over half."], "caution": "The crystal's structure or ground state is in some doubt; see the notes after the results.", "structure": {"cell": {"a": 4.383, "c": 19.425}, "sites": [["Ba", "3a", 0, 0, 0], ["Ir", "3b", 0, 0, 0.5], ["Sb", "6c", 0, 0, 0.2179]], "relaxed_in": "r²SCAN+rVV10", "starting_structure": "a calculated one from the Alexandria database"}, "values": {"sites": {"Ir": {"isomer_shift_mm_per_s": -0.79, "quadrupole_splitting_mm_per_s": 1.03, "Vzz_1e21_V_per_m2": 6.67, "asymmetry": 0, "Vzz_axis": "along c"}}}, "ground_state": {"method": "r²SCAN+rVV10", "program": "dft", "energy_above_hull_meV_per_atom": 90, "magnetic_order": "none"}, "notes_on_the_results": {"notes": ["The parameters are for atoms at rest. Velocities are for the γ ray of 73 keV. The splitting has the sign of eQVzz, for the ground level's tabulated quadrupole moment Q of +751 mb (Stone, IAEA, INDC(NDS)-0833, 2021).", "By Löwdin's projections in the DFT code, Ir's d orbitals hold 8.23 electrons, and dxy + dx²−y² − (dxz + dyz)/2 − dz² is −0.23, with z along the axis of Vzz. These counts move charge from anions to cations, so they compare only between sites with like neighbours, and to about 0.03 electron. A positive imbalance makes Vzz more positive, but uneven p orbitals, which aren't counted, often outweigh it.", "The isomer shift is against Ir metal, from the density at the nucleus by a straight line that is fitted to the measured shifts of 7 sites. So few sites make the known error itself unsure, and five of them are complex ions, which we calculated in salts of our own choice.", "The remaining notes are on the crystal's structure and ground state.", "The crystal lies 90 meV per atom above another structure of this formula, one from OQMD in space group Cmcm."]}, "run_times": {"this_property": ["r²SCAN+rVV10 single point with electric field gradients (4 atoms, 10,584 k-points): 66 s on 4 vCPUs (Intel Xeon).", "r²SCAN+rVV10 single point with electric field gradients on a coarser k-mesh as a check (4 atoms, 4,000 k-points): 44 s on 4 vCPUs (Intel Xeon).", "r²SCAN+rVV10 single point (4 atoms, 2,048 k-points): 29 s on 4 vCPUs (Intel Xeon).", "Together these used 9.3 vCPU-minutes."]}}